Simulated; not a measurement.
{"formula": "SrMn7O12", "space_group": "Im-3", "property": "plasma frequency and Fermi velocity", "method": {"name": "r²SCAN+U (U = 1.7 eV on Mn)", "program": "The DFT code and BoltzTraP2 26.3.1", "known_error": "In our tests on 28 metals, its plasma frequencies missed the measured ones by 13% in the median and were mostly too high, most of all in the magnets Fe and FeSn, at 1.7 and 2.6 times the measured."}, "notes": ["BoltzTraP2 interpolated the bands from 148 irreducible k-points. The sums over the Fermi surface are at 300 K, without spin–orbit coupling. The plasma frequency is Drude's, unscreened. All electrons are taken to have one mean free path λ, which isn't calculated. Correlations that make electrons heavier are left out.", "These figures depend on the U, and this method can leave a real Mott insulator metallic.", "These are the figures of the magnetic order that is given, and can change much with that order.", "The remaining notes are on the crystal's structure and ground state.", "r²SCAN+U can choose the wrong magnetic order, or give one to a crystal that really has none."], "caution": "The crystal's structure or ground state is in some doubt; see the notes after the results.", "values": {"plasma_frequency_eV": 2.76, "rms_fermi_velocity_1e5_m_per_s": 4.95, "resistivity_times_mean_free_path_1e-16_ohm_m2": 32.1, "spin_polarisation_of_current_percent": 100}, "structure": {"cell": {"a": 7.426}, "sites": [["Sr", "2a", 0, 0, 0], ["Mn", "6b", 0, 0.5, 0.5], ["Mn", "8c", 0.25, 0.25, 0.25], ["O", "24g", 0, 0.1799, 0.3116]], "relaxed_in": "r²SCAN+U (U = 1.7 eV on Mn)", "starting_structure": "a calculated one from the Materials Project"}, "ground_state": {"method": "r²SCAN+U", "program": "dft", "energy_above_hull_meV_per_atom": 0, "magnetic_order": "ferromagnetic", "kind_of_order_is_decided_in_this_method": false}, "notes_on_the_results": {"notes": ["The mean plasma frequency is 2.76 eV for the majority spin and 0.00 eV for the minority spin, which add in squares. In these sums the two spins have 0.12 and 0.00 states per eV and atom. With one relaxation time, the current's spin polarisation is 100%, in favour of the majority spin.", "The remaining notes are on the crystal's structure and ground state.", "The Mn ions lie on a symmetry axis and, by a rough count from the net moment, may have their d level partly filled, and no run started from a Jahn–Teller distortion that alternates from ion to ion. So r²SCAN+U could have missed a gap that needs such a distortion, or an order of the orbitals or charges.", "The ground state's Fermi level lies about 1.0 eV above a gap of about 0.4 eV, with 3 electrons between them for every 20 atoms.", "The crystal comes out as a metal with its U, which suits insulators: a U favours moments, and an order of charges or orbitals that would open a gap can be missed."]}, "run_times": {"this_property": ["r²SCAN+U single point with band energies, 5 runs (20 atoms, 8×8×8 k-mesh, spin-polarised): from 13 s (bands at 24 k-points) to 47 s (bands at 320 k-points) on 16 vCPUs (AMD EPYC), summing to 2.4 min.", "BoltzTraP2, band interpolation and Boltzmann transport, 3 runs (20 atoms, 5 bands): from 3 s (24 irreducible k-points) to 5 s (148 irreducible k-points) on 4 vCPUs (AMD EPYC), summing to 11 s.", "Together these used 39 vCPU-minutes."]}}